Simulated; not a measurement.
{"formula": "Ba2NbO4", "space_group": "I4/mmm", "property": "surface energy and work function", "of": {"face": "(0 0 1)", "termination": "O, with Ba at 0.11 Å beneath it as cut"}, "method": {"name": "r²SCAN on a slab", "program": "dft", "known_error": "In our r²SCAN tests on four faces of Fe and Ni, work functions were 0.25 to 1.0 eV too low, and Fe's mean surface energy matched measurement; other magnets' are untested."}, "notes": ["Those differ slightly, which adds to the error of any difference between the runs, and can by itself fail a check.", "The slab was started in the crystal's magnetic order, and no other was tried at the face.", "The surface stress is rough: in our test on one face of a metal, it went from 0.8 to 1.9 N/m with the mesh and the thickness.", "The cut breaks 11.9 Ba–O (2.68 Å) bonds per nm², for the two new faces together.", "The slab is bare and stoichiometric. A learned potential (PET-OMat) chose its cut and starting positions, from which r²SCAN relaxed it. A reconstruction may have been missed, and no other thickness was tried.", "The remaining notes are on the crystal's structure and ground state.", "Without a U, r²SCAN can turn an insulating oxide or halide with moments into a metal.", "r²SCAN can give a metal moments that are too large, or that the real one lacks, and can choose the wrong order."], "caution": "Some of these results are doubtful; see the notes after them.", "values": {"surface_energy_J_per_m2": 0.49, "work_function_eV": null, "tensile_surface_stress_averaged_over_directions_N_per_m": 0.7, "outer_atoms_move_out_from_slab_middle_A": {"O": -0.1}}, "structure": {"cell": {"a": 4.094, "c": 13.45}, "sites": [["Ba", "4e", 0, 0, 0.3535], ["Nb", "2a", 0, 0, 0], ["O", "4c", 0, 0.5, 0], ["O", "4e", 0, 0, 0.1543]], "relaxed_in": "r²SCAN", "starting_structure": "a calculated one from the Alexandria database", "slab": {"atoms": 14, "thickness_A": 13.4, "surface_cell": {"a": 4.09, "b": 4.09, "gamma": 90.0}}}, "ground_state": {"method": "r²SCAN", "program": "dft", "energy_above_hull_meV_per_atom": 6, "magnetic_order": "antiferromagnetic"}, "notes_on_the_results": {"notes": ["The slab holds its electrons so weakly that some spill across the vacuum. So its levels are unreliable, and aren't given as values."]}, "run_times": {"this_property": ["The learned potential PET-OMat, first guess at the structure, which DFT may not use (14 atoms): 10 s on 4 vCPUs (AMD EPYC).", "The learned potential PET-OMat, screening and relaxations of candidate slabs, 3 runs (at most 96 atoms): from 1.7 min (1 face) to 5.7 min (13 faces) on 16 vCPUs (AMD EPYC), summing to 9.3 min.", "r²SCAN relaxation in a fixed cell, 2 runs (14 atoms, 81 k-points, spin-polarised, cell with vacuum): 7.9 min (6 steps) and 13 min (7 steps) on 4 vCPUs.", "r²SCAN single point (14 atoms, 196 k-points, spin-polarised, cell with vacuum): 21 min on 4 vCPUs (Intel Xeon Platinum 8259CL).", "r²SCAN single point (14 atoms, 980 k-points, spin-polarised): 25 s on 4 vCPUs (AMD EPYC 9R45).", "r²SCAN relaxation in a fixed cell, 3 runs (spin-polarised, cell with vacuum): from 3.2 min (42 atoms, 27 k-points, 8 steps) to 20 min (56 atoms, 18 k-points, 7 steps) on 16 vCPUs, summing to 33 min.", "r²SCAN relaxation in a fixed cell (42 atoms, 27 k-points, spin-polarised, cell with vacuum, 7 steps): 9 s on one H100 GPU.", "r²SCAN single point, 6 runs (spin-polarised): from 30 s (14 atoms, 952 k-points) to 13 min (56 atoms, 42 k-points, cell with vacuum) on 16 vCPUs, summing to 30 min.", "Together these used 22 vCPU-hours and 9 s of an H100.", "These runs were for 5 cuts of its faces together."]}}